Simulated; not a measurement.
{"formula": "CsNpI4", "space_group": "C2/c", "property": "Mössbauer parameters", "of": {"nucleus": "237Np"}, "method": {"name": "r²SCAN", "program": "dft", "known_error": "In our tests its isomer shifts missed 6 measured ones by 6 mm/s on average, of a range of 92."}, "notes": ["The parameters are for atoms at rest. They are calculated with harder PAW data than usual. Velocities are for the γ ray of 59.54 keV. They are calculated without the U, on the structure and in the magnetic order that r²SCAN+U gave. The coupling is eQVzz, for the ground level's tabulated quadrupole moment Q of +3886 mb (Stone, IAEA, INDC(NDS)-0833, 2021).", "The isomer shift is against NpAl₂, from the density at the nucleus by a straight line that is fitted to the measured shifts of 6 sites. So few sites, of which only one is in a metal, make the known error itself unsure. The one of Np(VI) was missed by 16 mm/s when it was left out of the fit. We haven't compared this nucleus's calculated couplings with measured ones.", "Spin–orbit coupling is left out, which can move the gradients at and beside Np and I. In our tests it moved some heavy elements' by next to nothing, and Bi's in Bi₂Se₃ by over half.", "The gradients are those of the magnetic state, whose order, uneven filling of the orbitals or slight distortion can give a site a gradient or an asymmetry that the structure's symmetry forbids.", "The remaining notes are on the crystal's structure and ground state.", "The ground state's moments on neptunium are the spins alone, without the orbital moments that spin–orbit coupling brings. The real moments on neptunium, and their order, may be quite different, or they may vanish.", "r²SCAN+U can choose the wrong magnetic order, or give one to a crystal that really has none."], "caution": "The crystal's structure or ground state is in some doubt; see the notes after the results.", "values": {"sites": {"Np": {"isomer_shift_mm_per_s": 28, "quadrupole_coupling_mm_per_s": null}}}, "structure": {"cell": {"a": 11.25, "b": 17.028, "c": 7.996, "beta": 123.54}, "sites": [["Cs", "4e", 0, 0.1351, 0.25], ["Np", "4e", 0, 0.5814, 0.25], ["I", "8f", 0.1571, 0.2921, 0.6789], ["I", "8f", 0.2054, 0.4567, 0.2142]], "relaxed_in": "r²SCAN+U (U = 1 eV on Np)", "starting_structure": "a calculated one from the Alexandria database"}, "ground_state": {"method": "r²SCAN+U", "program": "dft", "energy_above_hull_meV_per_atom": 34, "magnetic_order": "ferromagnetic", "kind_of_order_is_decided_in_this_method": false}, "notes_on_the_results": {"notes": ["At Np the calculation gives a quadrupole coupling eQVzz of −22.03 mm/s, from Vzz = −11.3 at 48° to its shortest bond (to I) and η = 0.87, with Vzz in 10²¹ V/m².", "No quadrupole coupling is given as a value, since the f shell may be partly filled, and this calculation can't be relied on for which of its orbitals are filled.", "No hyperfine field is given, since at Np it usually comes mostly from the 5f electrons' orbital moment, which needs spin–orbit coupling.", "The remaining notes are on the crystal's structure and ground state.", "The magnetic order is undecided, since the lowest states are too close to rank with confidence.", "The electrons with a U may settle in several states, and this is the lowest that a search found in this cell."]}, "run_times": {"this_property": ["r²SCAN single point (12 atoms, 16 k-points, spin-polarised): 91 s on 4 vCPUs (Intel Xeon).", "r²SCAN single point (12 atoms, 60 k-points, spin-polarised): 50 s on 16 vCPUs (Intel Xeon).", "r²SCAN single point with electric field gradients (12 atoms, 60 k-points, spin-polarised, 800 eV cutoff): 2.9 min on 16 vCPUs (Intel Xeon).", "Together these used 66 vCPU-minutes."]}}